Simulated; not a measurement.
{"fragment": "TiHCpCl2", "formula": "TiC5H6Cl2", "abbreviations": {"Cp": "cyclopentadienyl, C5H5"}, "face": "Al₃Ti(110)", "about": "Part of a network of reactions for the thermal atomic layer deposition of Al3Ti on itself. The slab was cut from the crystal at rev-vdW-DF2's lattice (a = 3.833, c = 8.610 Å), and is 8.1 Å thick, with its lowest 57% of atoms held and Al outermost. In rev-vdW-DF2 it had the lowest surface energy of 23 endings of 9 low-index faces that aren't polar, each in its smallest cell, at chemical potentials midway between those of the film's equilibria with its two neighbouring solids. In rev-vdW-DF2's tests of this slab with Cl, CO and an adatom, a finer k-mesh than the energies' moved an energy of adsorption by up to 0.03 eV (1.9%), a wider cell (where the site was the same) by 0.007 eV (0.5%), and more held layers by 0.07 eV (4.5%), where the percentages are of those energies' mean size.", "method": "Plane-wave PAW DFT. rev-vdW-DF2 made the structures and vibrations, from starts that learned potentials proposed, and r²SCAN+rVV10, optB88-vdW and RPBE are single points on those structures. optB88-vdW is close kin to rev-vdW-DF2, so their agreement shows little, and RPBE has no dispersion, so it binds large fragments too weakly. A star marks what is adsorbed. Each fragment is alone in its cell on a clean face, where a film that grows is crowded and rough. Energies are electronic, with no zero-point energy unless they say so. The slab is Al66Ti18, with its lowest 48 atoms held, in a cell of 1.40 nm² by 25 Å, with a dipole correction. Its k-mesh is 2×2 shifted for structures and 3×3 shifted for energies, which are extrapolated from a Gaussian smearing of 0.2 eV. Each energy had a search for lower electronic states. rev-vdW-DF2's also tested for a magnet, and the other methods have spin only where it found one. Free molecules and solids were relaxed in rev-vdW-DF2 too, in cells and meshes of their own, and each method has one cutoff for them and the slab. Atoms count as bonded within 1.22 times the sum of their covalent radii plus 0.1 Å, and hollows of different stacking aren't told apart. Wavenumbers are with the slab held still, so by the reduced mass the stretch of a bond to one of its atoms is too low, by up to about half where that atom is much the lighter.", "search": "The learned potential PET-MAD relaxed 112 starts, which were made by docking it at random sites. It then tried 96 changes to the lowest. Another learned potential relaxed 144 more starts. DFT relaxed 5 of the proposed structures.", "known_errors": ["Against 9 binding energies of H, O and small molecules on Ru, Rh and Ir, derived from measurements, the mean absolute error was 0.33 eV (29% of the mean size) in rev-vdW-DF2, 0.49 (43%) in r²SCAN+rVV10, 0.33 (29%) in optB88-vdW and 0.29 (25%) in RPBE. In rev-vdW-DF2, all of them were too strong. RPBE's error is mostly that of NH₃ and two alkanes, which it binds too weakly or not at all. In rev-vdW-DF2, 7 differences between them of over 0.2 eV (0.61 on average) were 25% off, and 100% had the right sign. So rev-vdW-DF2 missed our pass mark (0.2 eV and 25%, with differences under 50% off and 85% right in sign). Trends between faces are barely tested. No measured case had a halogen, a precursor or a large ligand, or was on Mo or a compound.", "In all 26 whole reactions that were checked against tabulated enthalpies (of metal halides, carbonyls and RuO₄), all four methods put the way from the gaseous precursor to the film too far uphill, by a mean 1.6 to 1.9 eV a molecule (47% to 57% of the mean size). Their spread doesn't show this error, and how it's shared among the steps is unknown.", "A random 75 early fragments were searched again, about three times as hard and from another seed. In rev-vdW-DF2 that found a state over 0.1 eV lower (3% of a mean formation energy) in 6 of them, by at most 0.8 eV. The larger ones among them had had about 50 to 65 starts on PET-MAD, where later ones have 112."], "first_starts_that_became_something_else_on_PET-MAD": {"TiHCpCl* + Cl*": 23, "TiCpCl2* + H*": 2, "TiH(cyclo[CCHCHCHCH])Cl2* + H*": 1}, "formation_energy_eV": {"reaction": "Ti(solid) + 5 CH4(g) + 2 HCl(g) → TiHCpCl2* + 8 H2(g)", "rev-vdW-DF2": 0.5, "r²SCAN+rVV10": 0.77, "optB88-vdW": 0.32, "RPBE": 2.62, "range": "2.30 eV, 219% of their mean size (0.45 eV without RPBE)", "signs": "agree"}, "in_rev-vdW-DF2": {"bonded": "Ti to 4 Al and 1 Ti; Cl to 1 Al (×2); H to 1 Ti", "bonds_to_the_slab_Å": {"Ti1–Al(s)": [2.98, 2.98, 3.25, 3.25], "Ti1–Ti(s)": [3.0], "Cl12–Al(s)": [2.31], "Cl13–Al(s)": [2.31], "H14–Ti(s)": [1.8]}, "own_bonds_Å": {"Ti1–C2": 2.41, "Ti1–C4": 2.37, "C2–C4": 1.42, "Ti1–C6": 2.35, "C4–C6": 1.42, "Ti1–C8": 2.37, "C6–C8": 1.42, "Ti1–C10": 2.4, "C2–C10": 1.41, "C8–C10": 1.42, "Ti1–Cl12": 2.56, "Ti1–Cl13": 2.56, "Ti1–H14": 1.88}, "bader_charge_e": -1.3, "bader_charges_e": {"Ti1": 1.41, "C2": -0.11, "C4": -0.17, "C6": -0.17, "C8": -0.17, "C10": -0.11, "Cl12": -0.79, "Cl13": -0.78}, "work_function_eV": {"clean": 4.3, "with_it": 4.11}, "d_band_centre_of_the_bonded_atoms_when_clean_eV": 1.23, "moment_of_the_cell_μB": 0.66, "largest_move_of_a_slab_atom_Å": 0.14, "poses_and_their_eV_above_it_on_the_structures_mesh": [["Ti to 4 Al and 1 Ti; Cl to 1 Al (×2); H to 1 Ti", 0.0], ["Ti to 3 Al and 1 Ti; Cl to 1 Al (×2); H to 1 Al", 0.08], ["Ti to 2 Al and 1 Ti; Cl to 1 Al (×2); H to 1 Ti", 0.18], ["Ti to 2 Al and 1 Ti; Cl to 1 Al (×2); H to 1 Al and 1 Ti", 0.24], ["Ti to 3 Al and 1 Ti; Cl to 1 Al (×2); H to 1 Ti", 0.33]], "structure_Å": "Ti1 0.00 0.00 1.77; C2 -0.64 0.73 3.97; H3 0.02 1.38 4.54; C4 -1.63 1.17 3.04; H5 -1.91 2.20 2.85; C6 -2.24 0.00 2.49; H7 -3.06 -0.01 1.78; C8 -1.62 -1.14 3.07; H9 -1.89 -2.18 2.90; C10 -0.63 -0.68 3.98; H11 0.03 -1.31 4.57; Cl12 1.83 1.69 2.37; Cl13 1.81 -1.71 2.38; H14 1.24 -0.02 0.36; Ti(s) 0.35 0.00 -1.21; Al(s) -1.04 -2.18 0.02; Al(s) 1.74 2.20 0.12; Al(s) 1.74 -2.20 0.13; Al(s) -1.04 2.17 0.02"}, "doubts": ["Some of these results are doubtful; see the notes after them."], "notes_on_the_results": {"doubts": ["It has a moment in r²SCAN+rVV10 that differs from rev-vdW-DF2's by over 2 μB, so that energy may include the slab's own magnetism."]}, "run_times": ["a search for a fragment's poses with the learned potential PET-MAD (98 atoms): 1,444 s on 16 vCPUs (Intel Xeon).", "relaxations with a learned potential, and not DFT (98 atoms): 26 s on one shared H100.", "rev-vdW-DF2 relaxation of a slab, 6 runs (84 to 98 atoms): 22 to 630 s each on 16 vCPUs (AMD EPYC, Intel Xeon).", "rev-vdW-DF2 single point on a slab, with a search for lower electronic states, 4 runs (84 to 98 atoms): 16 to 424 s each on 16 vCPUs (AMD EPYC, Intel Xeon).", "r²SCAN+rVV10 single point on a slab, with a search for lower electronic states, 2 runs (84 to 98 atoms): 87 to 686 s each on 16 vCPUs (AMD EPYC).", "optB88-vdW single point on a slab, with a search for lower electronic states, 2 runs (84 to 98 atoms): 23 to 339 s each on 16 vCPUs (AMD EPYC).", "RPBE single point on a slab, with a search for lower electronic states, 2 runs (84 to 98 atoms): 21 to 139 s each on 16 vCPUs (AMD EPYC).", "rev-vdW-DF2 force constants of an adsorbate by finite differences in the DFT code, 3 runs (98 atoms): 572 to 1,215 s each on 16 vCPUs (AMD EPYC, Intel Xeon)."]}